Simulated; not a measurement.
{"formula": "Co8Ir", "space_group": "I4/mmm", "property": "orbital make-up of the electronic states", "method": {"name": "r²SCAN, with Löwdin's projections of the states", "program": "our DFT code", "known_error": "In our tests on 61 crystals, our DFT code and VASP agreed within 0.05 eV on a centre and 1 point on a share nine times in ten, but another choice of orbitals often changes a share by 10 to 60% of itself, and typically moves a centre by 0.1 eV, or by 0.3 for an early metal's d and 0.7 for a metal's p."}, "notes": ["Our DFT code projects the states on free atoms' orbitals, made orthogonal by Löwdin's method, and our own script averages over energy, so counts and shares are approximate.", "A shell's centre is the mean energy of the middle 80% of its filled states, over all its element's atoms, and its marks are the means around their 10% and 90% points. Its count includes its share of the bonds, so a formally empty shell has one too.", "Energies are from the Fermi level, and states are counted down to −12 eV. A shell may have gaps between its marks, so its centre is a mean and needn't be a level. Weight in a distant band can pull a mark far out, and the centre too.", "Densities of states are of both spins, and are converged to about 5%, except beside narrow peaks and in dips. Those at the Fermi level are averaged over about 0.1 eV, so beside a steep edge they take in its tail.", "The rest of the states lies in shells that aren't named, such as most elements' outer s, or in no orbital, as between the atoms. Most metals' empty p shells aren't projected on, so their neighbours' counts and shares take in part of that weight.", "These states are calculated without spin–orbit coupling, which would split Ir 5d.", "The remaining notes are on the crystal's structure and ground state.", "r²SCAN puts the magnetic metals Cr, Fe and Co too low in energy beside many of their compounds, so one that has been made can seem unstable, most of all where that element is among its competing phases.", "The magnetic orders were compared without spin–orbit coupling, which is strong on Ir, and can change which is lowest.", "r²SCAN can give a metal moments that are too large, or that the real one lacks, and can choose the wrong order."], "values": {"filled_shells": {"Co 3d": {"electrons_per_atom": 7.7, "centre_eV": -2.95, "lower_mark_eV": -5.1, "upper_mark_eV": -1.0}, "Ir 5d": {"electrons_per_atom": 8.1, "centre_eV": -3.67, "lower_mark_eV": -6.0, "upper_mark_eV": -1.0}}, "states_at_the_fermi_level_per_eV_per_atom": 0.71, "mean_states_per_eV_per_atom_in_ranges_from_the_fermi_level": {"−1.5 to 0 eV": 1.07, "−0.3 to 0 eV": 0.67, "0 to 0.3 eV": 0.82, "0 to 1.5 eV": 1.15}, "shares_at_the_fermi_level_percent": {"Co 3d": 78, "Ir 5d": 9, "the rest": 13}, "states_at_the_fermi_level_per_eV_per_atom_of_its_element": {"Co 3d": 0.63, "Ir 5d": 0.55}}, "structure": {"cell": {"a": 7.567, "c": 3.575}, "sites": [["Co", "8h", 0.3299, 0.3299, 0], ["Co", "8i", 0.3372, 0, 0], ["Ir", "2a", 0, 0, 0]], "relaxed_in": "r²SCAN", "starting_structure": "a calculated one from the Alexandria database"}, "ground_state": {"method": "r²SCAN", "program": "our DFT code", "energy_above_hull_meV_per_atom": 14, "magnetic_order": "ferromagnetic"}, "notes_on_the_results": {"notes": ["Within 1.5 eV of the Fermi level the density of states, per eV and atom and averaged over about 0.1 eV, is highest (1.68) at −1.10 eV. Within 1.5 eV of the Fermi level it is lowest (0.66) at −0.30 eV."]}, "run_times": {"this_property": ["Our DFT code, r²SCAN single point with density of states (9 atoms, 11×11×11 k-mesh, 20×20×20 k-mesh for the density of states, spin-polarised): 51 s on 16 vCPUs (AMD EPYC)."]}}